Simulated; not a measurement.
{"formula": "Ni12GeSb3", "space_group": "P4/mmm", "property": "plasma frequency and Fermi velocity", "method": {"name": "r²SCAN", "program": "The DFT code and BoltzTraP2 26.3.1", "known_error": "In our tests on 28 metals, its plasma frequencies missed the measured ones by 13% in the median and were mostly too high, most of all in the magnets Fe and FeSn, at 1.7 and 2.6 times the measured."}, "notes": ["BoltzTraP2 interpolated the bands from 693 irreducible k-points. The sums over the Fermi surface are at 300 K, without spin–orbit coupling. The plasma frequency is Drude's, unscreened. All electrons are taken to have one mean free path λ, which isn't calculated. Correlations that make electrons heavier are left out."], "values": {"plasma_frequency_eV": 3.22, "rms_fermi_velocity_1e5_m_per_s": 2.48, "resistivity_times_mean_free_path_1e-16_ohm_m2": 13.2, "lowest_plasma_frequency_eV": 2.82, "highest_plasma_frequency_eV": 3.41, "resistivity_times_mean_free_path_along_best_axis_1e-16_ohm_m2": 11.5, "resistivity_times_mean_free_path_along_worst_axis_1e-16_ohm_m2": 18.7}, "structure": {"cell": {"a": 3.659, "c": 14.565}, "sites": [["Ni", "1a", 0, 0, 0], ["Ni", "1b", 0, 0, 0.5], ["Ni", "2g", 0, 0, 0.2448], ["Ni", "4i", 0, 0.5, 0.1164], ["Ni", "4i", 0, 0.5, 0.3724], ["Ge", "1c", 0.5, 0.5, 0], ["Sb", "1d", 0.5, 0.5, 0.5], ["Sb", "2h", 0.5, 0.5, 0.2441]], "relaxed_in": "r²SCAN", "starting_structure": "a calculated one from the Alexandria database"}, "ground_state": {"method": "r²SCAN", "program": "dft", "energy_above_hull_meV_per_atom": 35, "magnetic_order": "none"}, "notes_on_the_results": {"notes": ["The plasma frequency is 3.41 eV in the ab plane and 2.82 along c, with a root mean square of 3.22. On their own k-mesh, these sums have 0.79 states per eV and atom at the Fermi level.", "The resistivity times λ is 11.5 × 10⁻¹⁶ Ω m² in the ab plane and 18.7 along c, with a harmonic mean of 13.2."]}, "run_times": {"this_property": ["r²SCAN single point with band energies, 8 runs (16 atoms, 256 k-points): from 12 s (bands at 56 k-points) to 41 s (bands at 320 k-points) on 16 vCPUs, summing to 3.2 min.", "BoltzTraP2, band interpolation and Boltzmann transport, 4 runs (16 atoms, 13 bands): from 4 s (56 irreducible k-points) to 6 s (693 irreducible k-points) on 4 vCPUs (AMD EPYC), summing to 19 s.", "Together these used 52 vCPU-minutes."]}}